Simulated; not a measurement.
{"formula": "Li", "space_group": "Im-3m", "property": "relaxed structure and ground state", "method": {"name": "SCAN", "program": "VASP 6.6.1", "in_general": "The crystal is relaxed with density functional theory in VASP, a plane-wave PAW code, using SCAN, a meta-GGA functional, with spin. DFT starts from a learned potential's guess (PET-MAD or PET-OMat) where that lies near the starting structure, and from the starting structure too where the guess goes far. A few collinear magnetic orders are tried wherever a moment survives, and the relaxation keeps the starting symmetry unless such an order lowers it. All this is at 0 K, for perfectly ordered crystals, without zero-point energy, spin–orbit coupling, a Hubbard U or long-range dispersion forces. VASP gives the energies, forces and stresses, and our own optimiser moves the atoms and the cell, with the stress corrected for the finite cutoff."}, "values": {"volume_Å3_per_atom": 20.88, "density_g_per_cm3": 0.55, "formation_energy_eV_per_atom": 0.0, "band_gap_eV": 0.0, "magnetic_order": "none"}, "structure": {"cell": {"a": 3.469}, "sites": [["Li", "2a", 0, 0, 0]], "relaxed_in": "SCAN", "starting_structure": "a measured one from the Crystallography Open Database", "before_relaxation": {"space_group": "Im-3m", "cell": {"a": 3.509}, "sites": [["Li", "2a", 0, 0, 0]]}}, "measured": ["Measured at 293 K: a = 3.509 Å (Covington and Montgomery, The Journal of Chemical Physics, 1957; COD 9012448). The relaxed volume is 3.4% smaller."], "notes_on_the_results": {"notes": ["Relaxed Li: space group Im-3m, 1 atom in the primitive cell, 20.88 Å³ per atom, 0.55 g/cm³", "Neighbours: Li has 8 Li at 3.00 Å [cube].", "Formation energy: 0.000 eV per atom, from bcc Li (space group Im-3m).", "Magnetism: no moments survive from a start with parallel spins. The first, coarse run had moments, which died in the relaxation.", "Band gap (SCAN): none, so it is a metal. The density of states at the Fermi level, averaged over about 0.1 eV, is 0.44 per eV per atom."]}, "run_times": {"this_calculation": ["VASP, SCAN single point (1 atom, 6×6×6 k-mesh, spin-polarised, light settings): 50 s on 4 vCPUs (AMD EPYC).", "The learned potential PET-OMat, finite-difference Hessian to precondition DFT's relaxation, 3 runs (1 atom): 7 to 10 s each on 4 vCPUs (AMD EPYC), summing to 26 s.", "VASP, SCAN relaxation, 3 runs (1 atom): from 67 s (18×18×18 k-mesh, 4 steps) to 11 min (13×13×13 k-mesh, spin-polarised, 7 steps) on 4 vCPUs (AMD EPYC), summing to 16 min.", "VASP, SCAN single point with band energies (1 atom, 13×13×13 k-mesh, bands at 198 k-points): 33 s on 4 vCPUs (AMD EPYC).", "Together these used 71 vCPU-minutes."]}}